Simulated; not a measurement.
{"series": "cyclo[CH(O)CH2CHCHCHCH]*, on the clean faces of conductors", "what_changes": "the face", "about": "These values are gathered from the members' own records, and the series may have further members that aren't given here. A pair of members is compared in the methods that have both. The methods disagree on it if two put it in opposite orders, each by more than any stated margin, and it's otherwise too close to tell if one is within that margin. Signs are counted likewise. A percentage is null where the mean size is within the margin. Agreement between methods doesn't show that they're right.", "quantities": [{"quantity": "the energy of H2O(g) + 6 CH4(g) → cyclo[CH(O)CH2CHCHCHCH]* + 9.5 H2(g), in eV", "methods_and_checks": ["Plane-wave PAW DFT. rev-vdW-DF2 made the structures and vibrations, from starts that learned potentials proposed, and r²SCAN+rVV10, optB88-vdW and RPBE are single points on those structures. optB88-vdW is close kin to rev-vdW-DF2, so their agreement shows little, and RPBE has no dispersion, so it binds large fragments too weakly. A star marks what is adsorbed. Each fragment is alone in its cell on a clean face, where a film that grows is crowded and rough. Energies are electronic, with no zero-point energy unless they say so. Against 9 binding energies of H, O and small molecules on Ru, Rh and Ir, derived from measurements, the mean absolute error was 0.33 eV (29% of the mean size) in rev-vdW-DF2, 0.49 (43%) in r²SCAN+rVV10, 0.33 (29%) in optB88-vdW and 0.29 (25%) in RPBE. In rev-vdW-DF2, all of them were too strong. RPBE's error is mostly that of NH₃ and two alkanes, which it binds too weakly or not at all. In rev-vdW-DF2, 7 differences between them of over 0.2 eV (0.61 on average) were 25% off, and 100% had the right sign. So rev-vdW-DF2 missed our pass mark (0.2 eV and 25%, with differences under 50% off and 85% right in sign). Trends between faces are barely tested. No measured case had a halogen, a precursor or a large ligand, or was on Mo or a compound."], "members": [{"member": "Mo(110)", "rev-vdW-DF2": 3.51, "r²SCAN+rVV10": 3.99, "optB88-vdW": 3.59, "RPBE": 6.35}, {"member": "Rh(111)", "rev-vdW-DF2": 5.19, "r²SCAN+rVV10": 5.64, "optB88-vdW": 5.18, "RPBE": 7.94}, {"member": "Ru(10-15)", "rev-vdW-DF2": 4.2, "r²SCAN+rVV10": 4.68, "optB88-vdW": 4.2, "RPBE": 6.98}], "agreement": {"margin": 0.05, "all methods but RPBE": {"on_each_member's_sign": {"agree": 3, "disagree": 0}, "on_each_pair's_order": {"agree": 3, "disagree": 0}}, "all methods": {"on_each_member's_sign": {"agree": 3, "disagree": 0}, "on_each_pair's_order": {"agree": 3, "disagree": 0}}, "r²SCAN+rVV10 against rev-vdW-DF2": {"on_each_member's_sign": {"agree": 3, "disagree": 0}, "on_each_pair's_order": {"agree": 3, "disagree": 0}, "mean_difference": 0.47, "mean_absolute_difference_as_percent_of_the_mean_size": 10.9, "mean_absolute_difference_in_changes_between_members_as_percent_of_their_mean_size": 1.8}, "optB88-vdW against rev-vdW-DF2": {"on_each_member's_sign": {"agree": 3, "disagree": 0}, "on_each_pair's_order": {"agree": 3, "disagree": 0}, "mean_difference": 0.0233, "mean_absolute_difference_as_percent_of_the_mean_size": 0.7, "mean_absolute_difference_in_changes_between_members_as_percent_of_their_mean_size": 5.4}, "RPBE against rev-vdW-DF2": {"on_each_member's_sign": {"agree": 3, "disagree": 0}, "on_each_pair's_order": {"agree": 3, "disagree": 0}, "mean_difference": 2.79, "mean_absolute_difference_as_percent_of_the_mean_size": 64.9, "mean_absolute_difference_in_changes_between_members_as_percent_of_their_mean_size": 5.4}}}]}